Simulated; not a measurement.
{"series": "CH2C(CH2)NH* → CH2C(CH2)N* + H*, on the clean faces of conductors", "what_changes": "the face", "about": "These values are gathered from the members' own records, and the series may have further members that aren't given here. A pair of members is compared in the methods that have both. The methods disagree on it if two put it in opposite orders, each by more than any stated margin, and it's otherwise too close to tell if one is within that margin. Signs are counted likewise. A percentage is null where the mean size is within the margin. Agreement between methods doesn't show that they're right.", "quantities": [{"quantity": "the reaction's energy, in eV", "methods_and_checks": ["Plane-wave PAW DFT. rev-vdW-DF2 made the structures and vibrations, from starts that learned potentials proposed, and r²SCAN+rVV10, optB88-vdW and RPBE are single points on those structures. optB88-vdW is close kin to rev-vdW-DF2, so their agreement shows little, and RPBE has no dispersion, so it binds large fragments too weakly. A star marks what is adsorbed. Each fragment is alone in its cell on a clean face, where a film that grows is crowded and rough. Energies are electronic, with no zero-point energy unless they say so. Against 9 binding energies of H, O and small molecules on Ru, Rh and Ir, derived from measurements, the mean absolute error was 0.33 eV (29% of the mean size) in rev-vdW-DF2, 0.49 (43%) in r²SCAN+rVV10, 0.33 (29%) in optB88-vdW and 0.29 (25%) in RPBE. In rev-vdW-DF2, all of them were too strong. RPBE's error is mostly that of NH₃ and two alkanes, which it binds too weakly or not at all. In rev-vdW-DF2, 7 differences between them of over 0.2 eV (0.61 on average) were 25% off, and 100% had the right sign. So rev-vdW-DF2 missed our pass mark (0.2 eV and 25%, with differences under 50% off and 85% right in sign). Trends between faces are barely tested. No measured case had a halogen, a precursor or a large ligand, or was on Mo or a compound."], "members": [{"member": "CoSi₂(111)", "rev-vdW-DF2": 0.06, "r²SCAN+rVV10": 0.0, "optB88-vdW": 0.11, "RPBE": 0.14}, {"member": "Cu(111)", "rev-vdW-DF2": 0.67, "r²SCAN+rVV10": 0.55, "optB88-vdW": 0.72, "RPBE": 0.73}, {"member": "HfN(100)", "rev-vdW-DF2": 0.21, "r²SCAN+rVV10": -0.06, "optB88-vdW": 0.06, "RPBE": 0.17}, {"member": "NiAl(100)", "rev-vdW-DF2": -0.67, "r²SCAN+rVV10": -0.65, "optB88-vdW": -0.79, "RPBE": -0.63}, {"member": "NiSi(010)", "rev-vdW-DF2": 0.07, "r²SCAN+rVV10": 0.07, "optB88-vdW": 0.03, "RPBE": 0.12}, {"member": "NiSi₂(111)", "rev-vdW-DF2": 0.43, "r²SCAN+rVV10": 0.38, "optB88-vdW": 0.35, "RPBE": 0.44}, {"member": "δ-Ni₂Si(100)", "rev-vdW-DF2": 0.15, "r²SCAN+rVV10": 0.15, "optB88-vdW": 0.2, "RPBE": 0.29}, {"member": "η₂-CuAl(001)", "rev-vdW-DF2": 0.37, "r²SCAN+rVV10": 0.46, "optB88-vdW": 0.29, "RPBE": 0.49}, {"member": "θ-CuAl₂(001)", "note": "CH2C(CH2)NH* moves an atom of the slab by 0.85 Å, so it doesn't simply lie on the face as that was cut. CH2C(CH2)N* moves an atom of the slab by 1.01 Å, so it doesn't simply lie on the face as that was cut.", "rev-vdW-DF2": -0.04, "r²SCAN+rVV10": 0.17, "optB88-vdW": -0.17, "RPBE": 0.03}], "agreement": {"margin": 0.05, "all methods but RPBE": {"on_each_member's_sign": {"agree": 5, "disagree": 2, "too_close_to_tell": 2}, "on_each_pair's_order": {"agree": 27, "disagree": 8, "too_close_to_tell": 1}}, "all methods": {"on_each_member's_sign": {"agree": 5, "disagree": 2, "too_close_to_tell": 2}, "on_each_pair's_order": {"agree": 27, "disagree": 8, "too_close_to_tell": 1}}, "r²SCAN+rVV10 against rev-vdW-DF2": {"on_each_member's_sign": {"agree": 6, "disagree": 1, "too_close_to_tell": 2}, "on_each_pair's_order": {"agree": 27, "disagree": 7, "too_close_to_tell": 2}, "mean_difference": -0.02, "mean_absolute_difference_as_percent_of_the_mean_size": 30.7, "mean_absolute_difference_in_changes_between_members_as_percent_of_their_mean_size": 36.7}, "optB88-vdW against rev-vdW-DF2": {"on_each_member's_sign": {"agree": 7, "disagree": 0, "too_close_to_tell": 2}, "on_each_pair's_order": {"agree": 32, "disagree": 1, "too_close_to_tell": 3}, "mean_difference": -0.05, "mean_absolute_difference_as_percent_of_the_mean_size": 28.1, "mean_absolute_difference_in_changes_between_members_as_percent_of_their_mean_size": 22.8}, "RPBE against rev-vdW-DF2": {"on_each_member's_sign": {"agree": 8, "disagree": 0, "too_close_to_tell": 1}, "on_each_pair's_order": {"agree": 31, "disagree": 1, "too_close_to_tell": 4}, "mean_difference": 0.0589, "mean_absolute_difference_as_percent_of_the_mean_size": 22.8, "mean_absolute_difference_in_changes_between_members_as_percent_of_their_mean_size": 15.3}}}, {"quantity": "the barrier, as the rise from the reactants to the highest of them, the top and the products, in eV", "methods_and_checks": ["Plane-wave PAW DFT. rev-vdW-DF2 made the structures and vibrations, from starts that learned potentials proposed, and r²SCAN+rVV10, optB88-vdW and RPBE are single points on those structures. optB88-vdW is close kin to rev-vdW-DF2, so their agreement shows little, and RPBE has no dispersion, so it binds large fragments too weakly. A star marks what is adsorbed. Each fragment is alone in its cell on a clean face, where a film that grows is crowded and rough. Energies are electronic, with no zero-point energy unless they say so. Against 15 barriers of small molecules on Ru, Rh, Ir and NiAl, derived from measurements (three are those of functionals that match molecular beams, one of them RPBE), the mean absolute error was 0.41 eV (46% of the mean size) in rev-vdW-DF2, 0.50 (55%) in r²SCAN+rVV10, 0.35 (39%) in optB88-vdW and 0.16 (18%) in RPBE. On average rev-vdW-DF2 put the 7 from the gas 0.56 eV (77%) too low, the 5 splittings on the surface 0.29 eV (31%) too low and the 3 recombinations 0.28 eV (22%) too high. In rev-vdW-DF2, 29 differences between them of over 0.2 eV (0.87 on average) were 58% off, and 86% had the right sign. So rev-vdW-DF2 missed our pass mark (0.2 eV and 25%, with differences under 50% off and 85% right in sign). RPBE met it. Trends between faces are barely tested. No measured case had a halogen, a precursor or a large ligand, or was on Mo or a silicide."], "members": [{"member": "CoSi₂(111)", "rev-vdW-DF2": 0.93, "r²SCAN+rVV10": 0.99, "optB88-vdW": 1.0, "RPBE": 1.03}, {"member": "Cu(111)", "rev-vdW-DF2": 1.65, "r²SCAN+rVV10": 1.69, "optB88-vdW": 1.7, "RPBE": 1.69}, {"member": "HfN(100)", "rev-vdW-DF2": 1.51, "r²SCAN+rVV10": 1.49, "optB88-vdW": 1.46, "RPBE": 1.62}, {"member": "NiAl(100)", "rev-vdW-DF2": 1.24, "r²SCAN+rVV10": 1.39, "optB88-vdW": 1.24, "RPBE": 1.29}, {"member": "NiSi(010)", "rev-vdW-DF2": 1.16, "r²SCAN+rVV10": 1.25, "optB88-vdW": 1.14, "RPBE": 1.17}, {"member": "NiSi₂(111)", "rev-vdW-DF2": 1.35, "r²SCAN+rVV10": 1.43, "optB88-vdW": 1.39, "RPBE": 1.45}, {"member": "δ-Ni₂Si(100)", "rev-vdW-DF2": 1.07, "r²SCAN+rVV10": 1.14, "optB88-vdW": 1.12, "RPBE": 1.27}, {"member": "η₂-CuAl(001)", "rev-vdW-DF2": 1.7, "r²SCAN+rVV10": 1.82, "optB88-vdW": 1.69, "RPBE": 1.77}, {"member": "θ-CuAl₂(001)", "note": "CH2C(CH2)NH* moves an atom of the slab by 0.85 Å, so it doesn't simply lie on the face as that was cut. CH2C(CH2)N* moves an atom of the slab by 1.01 Å, so it doesn't simply lie on the face as that was cut. The top moves an atom of the slab by 0.85 Å, so it doesn't simply lie on the face as that was cut.", "rev-vdW-DF2": 1.47, "r²SCAN+rVV10": 1.69, "optB88-vdW": 1.41, "RPBE": 1.55}], "agreement": {"margin": 0.05, "all methods but RPBE": {"on_each_member's_sign": {"agree": 9, "disagree": 0}, "on_each_pair's_order": {"agree": 30, "disagree": 0, "too_close_to_tell": 6}}, "all methods": {"on_each_member's_sign": {"agree": 9, "disagree": 0}, "on_each_pair's_order": {"agree": 29, "disagree": 2, "too_close_to_tell": 5}}, "r²SCAN+rVV10 against rev-vdW-DF2": {"on_each_member's_sign": {"agree": 9, "disagree": 0}, "on_each_pair's_order": {"agree": 32, "disagree": 0, "too_close_to_tell": 4}, "mean_difference": 0.09, "mean_absolute_difference_as_percent_of_the_mean_size": 7.0, "mean_absolute_difference_in_changes_between_members_as_percent_of_their_mean_size": 24.9}, "optB88-vdW against rev-vdW-DF2": {"on_each_member's_sign": {"agree": 9, "disagree": 0}, "on_each_pair's_order": {"agree": 32, "disagree": 0, "too_close_to_tell": 4}, "mean_difference": 0.00778, "mean_absolute_difference_as_percent_of_the_mean_size": 2.9, "mean_absolute_difference_in_changes_between_members_as_percent_of_their_mean_size": 17.6}, "RPBE against rev-vdW-DF2": {"on_each_member's_sign": {"agree": 9, "disagree": 0}, "on_each_pair's_order": {"agree": 32, "disagree": 1, "too_close_to_tell": 3}, "mean_difference": 0.0844, "mean_absolute_difference_as_percent_of_the_mean_size": 6.3, "mean_absolute_difference_in_changes_between_members_as_percent_of_their_mean_size": 19.1}}}]}